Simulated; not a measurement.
{"formula": "LiBeP", "space_group": "P4/nmm", "property": "doping limits", "method": {"name": "r²SCAN supercells of the charged native defects, at one k-point, corrected for their size, and set against HSE06's band edges", "program": "VASP 6.6.1, with our DFT code for the band edges and the permittivity, and pydefect 0.10.1 for the correction", "known_error": "Where two crystals' limits differed by 0.75 eV or more, the one with the lower value had reached the higher measured carrier density in 26 of 26 p-type pairs, mostly against three oxides, and 36 of 47 n-type ones, and in wide gaps the limits can be too hopeful by 0.7 eV or more."}, "notes": ["The limits are from vacancies of Li, Be and P; interstitial Li, Be and P; the antisites P on Li, P on Be, Li on P, Be on P, Be on Li and Li on Be. Net charges are in brackets, with any spin. With its electrons paired, each is taken at its usual charges, or, if it has none, at growing charges of both signs, up to one that is too great for it, and beyond 4 only as far as its ions' full charges lead. Unpaired electrons are tried where one of those states has a level for them. A listed state needn't be the defect's stable one anywhere in the gap, and at a high charge may include carriers that the host traps beside it. The supercell has 60 atoms, and its images lie 10.1 Å apart. There, at one mean-value k-point, away from Γ, VASP relaxed 83 defect structures with PBEsol, and then, with r²SCAN, each defect's best at each charge that it held. A relaxation stops, often at its first step in the second functional, once it is predicted to gain under 4 meV more in the first or 8 meV in the second, and that gain is counted. One that runs out of steps may have up to 50 meV left. The size correction (after Kumagai and Oba) uses a static permittivity of 10.9 to 16.4 by axis.", "A limit is the Fermi level at which the first of these native defects costs nothing, and says nothing of whether a dopant dissolves or is shallow.", "The remaining notes are on the crystal's structure and ground state.", "The gap in r²SCAN is typically 20 to 30% too narrow, by our tests."], "values": {"host_band_gap_eV": 1.77, "p_type_limit_above_valence_band_eV": -0.72, "n_type_limit_below_conduction_band_eV": 0.33, "growth_for_these_limits": "the best for each doping"}, "structure": {"origin_choice": 2, "cell": {"a": 3.608, "c": 6.003}, "sites": [["Li", "2c", 0.25, 0.25, 0.3535], ["Be", "2a", 0.75, 0.25, 0], ["P", "2c", 0.25, 0.25, 0.783]], "relaxed_in": "r²SCAN", "starting_structure": "a measured one from the Crystallography Open Database"}, "ground_state": {"method": "r²SCAN", "program": "our DFT code", "energy_above_hull_meV_per_atom": 0, "magnetic_order": "none"}, "notes_on_the_results": {"notes": ["Aligned by the mean electrostatic potential, HSE06's valence-band top lies 0.30 eV below r²SCAN's, and its conduction-band bottom 0.07 eV below r²SCAN's, whose gap is 1.53 eV with the supercell's settings. The chemical potentials are bounded by the crystal's competing phases, calculated in our DFT code with r²SCAN at 0 K. Any lower form of its own formula is ignored.", "p-type limit: −0.72 eV, counted from the valence-band top into the gap, and so inside the band. Only with the Fermi level there would interstitial Li (+), P on Be (3+) and interstitial Be (2+) cost nothing. This is in the growth that favours p-type doping most, with chemical potentials, counted from the elements at 0 K, of −1.07 eV for Li, −0.55 eV for Be and −0.38 eV for P.", "In that growth, with the Fermi level at the valence-band top, the formation energies, in the order in which the donors would pin it, are 0.72 eV for interstitial Li (+), 2.15 eV for P on Be (3+), 1.44 eV for interstitial Be (2+), 2.61 eV for the P vacancy (3+), 1.96 eV for the P vacancy (2+, spin 1/2), 2.47 eV for P on Be (2+, spin 1/2), 4.01 eV for interstitial P (3+), 2.74 eV for Li on P (2+), 4.17 eV for Be on P (3+), 1.41 eV for Be on Li (+), 2.89 eV for P on Li (2+), 1.64 eV for the P vacancy (+), 3.64 eV for Be on P (2+, spin 1/2), 2.84 eV for interstitial P (+), 2.91 eV for P on Li (+, spin 1/2), 3.06 eV for P on Be (+), 3.59 eV for Li on P (+, spin 1/2) and 3.87 eV for Be on P (+, spin 1). Where a defect costs more at a greater charge, by these energies it never takes that charge with the Fermi level in the gap. Interstitial Li (+) has 4 Li at 2.37 Å and 4 P at 2.45 Å.", "n-type limit: 0.33 eV, counted from the conduction-band bottom into the gap. With the Fermi level there, the Li vacancy (−) and Li on Be (−) cost nothing. This is in the growth that favours n-type doping most, with chemical potentials, counted from the elements at 0 K, of −0.77 eV for Li, 0.00 eV for Be and −1.23 eV for P, in equilibrium with elemental Be.", "In that growth, with the Fermi level at the conduction-band bottom, the formation energies, in the order in which the acceptors would pin it, are −0.33 eV for the Li vacancy (−), −0.33 eV for Li on Be (−), −0.37 eV for the Be vacancy (2−), 2.92 eV for the P vacancy (3−), 3.01 eV for Be on P (3−), 4.01 eV for the P vacancy (4−, spin 1/2), 4.98 eV for P on Li (4−), 2.59 eV for P on Li (2−), 2.63 eV for Be on P (2−, spin 1/2), 2.70 eV for the P vacancy (2−, spin 1/2), 6.93 eV for Li on P (4−), 5.45 eV for Li on P (3−, spin 1/2), 4.55 eV for Li on P (2−), 2.60 eV for Be on P (−, spin 1), 3.01 eV for the P vacancy (−, spin 1), 3.21 eV for P on Li (−, spin 1/2), 3.47 eV for interstitial P (−) and 4.00 eV for Li on P (−, spin 1/2). Where a defect costs more at a greater charge, by these energies it never takes that charge with the Fermi level in the gap. Around the Li vacancy (−), its 5 nearest P (at first 2.58 to 2.68 Å away) move by under 0.05 Å on average, its 4 nearest Be (at first 2.79 Å away) move about 0.05 Å inwards, and its 4 nearest Li (at first 3.10 Å away) move about 0.1 Å inwards.", "Interstitial P (2+), P on Li (4+), P on Li (3+), Li on P (4+), Li on P (3+), Be on P (5+) and Be on P (4+) are left out, since each doesn't hold that charge here, and takes electrons from the valence band or from distant atoms. Interstitial P (3−), interstitial P (2−) and P on Li (3−) are left out, since each doesn't hold that charge here, and gives electrons to the conduction band or to distant atoms. Whether a defect holds a charge was tested only in PBEsol or r²SCAN, so a state that is left out might be held with the Fermi level between r²SCAN's band edge and HSE06's. The p-type limit lies beyond r²SCAN's own band edge, so such a state could pin the Fermi level sooner. A hole or an electron in a wide orbital that is made of a band's own states is taken to move with that band's edge from r²SCAN to HSE06. The formation energies above include that change, which is 0.60 eV for the P vacancy (3+), 0.30 eV for the P vacancy (2+, spin 1/2), −0.07 eV for the P vacancy (−, spin 1), −0.13 eV for Li on P (2−) and −0.20 eV for Li on P (3−, spin 1/2). Far inside a band, a charge state that wasn't calculated can form first. So may one that the defect doesn't hold at the band's edge. Such a limit can therefore be too hopeful, by up to about 1 eV."]}, "run_times": {"this_property": ["Our DFT code, r²SCAN single point (6 atoms, 128 k-points): 7 s on 4 vCPUs (Intel Xeon Platinum 8259CL).", "Our DFT code, HSE06 single point with band energies (6 atoms, 128 k-points, bands at 3 k-points): 17 s on 16 vCPUs (AMD EPYC).", "Our DFT code, r²SCAN single point with band energies (6 atoms, 216 k-points, bands at 4 k-points): 5 s on 4 vCPUs (AMD EPYC).", "Our DFT code, r²SCAN DFPT Γ-point phonons, permittivity and Born charges with their ground state (6 atoms, 192 k-points, 600-point k-mesh for the density and further k-points of its own for the field's response): 35 s on 4 vCPUs (AMD EPYC).", "pydefect, finite-size charge corrections, 122 runs: 2 to 4 s each on 4 vCPUs, summing to 4.7 min.", "Its runs, timed or not, include those on the perfect crystal, and any on an element, but not those behind its hull of competing phases."]}}